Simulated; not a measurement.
{"formula": "Sb2Se3", "space_group": "Pnma", "property": "a dopant's or impurity's charge states, levels and formation energy", "of": {"defect": "C on Se's site", "site": ["Se", "4c", 0.3721, 0.25, 0.5542]}, "series": ["Guests on Se's site in Sb2Se3 (Pnma)", "C on Se's site in different crystals"], "results": {"r²SCAN+rVV10": {"method": {"name": "r²SCAN+rVV10 supercell at one k-point, searched from several starting structures in PBEsol, corrected for its size, and set against HSE06's band edges, with the energies of the states that are stable or nearly so from a larger supercell of 120 atoms at four k-points", "program": "VASP 6.6.1 for the supercells and the alignment of the band edges, and our DFT code for the host's permittivities, gap in HSE06 and competing phases, with our own scripts for the search, the relaxations and the size correction", "known_error": "As it's run here, against 16 measured levels of s and p elements on a site (12 in Si or Ge), this method was 0.09 eV off on average, or 7% of the gap (34% at worst), where guessing mid-gap is 31% off. That passed our mark. It gave no value for 2 more. The tests of the method as it's run here weren't blind: the calculation, and our rules for which values count, were refined after results on those cases had been seen, though nothing was fitted to them. Formation energies were checked only for 8 interstitial 3d metals in Si, and were 0.43 eV (16%) from measured ones on average, and mostly too low.", "formation_energies": "They are VASP's, all raised by 0.01 eV, which is our DFT code's difference from it on single points at a charge of −2, each with its own elements. That is because VASP's PAW files here are lighter."}, "values": {"host_band_gap_in_HSE06_eV": 1.41, "stable_charges": [4, 2, -2], "further_charges_may_be_stable": true, "transition_levels": [{"charges": "+4/+2", "above_valence_band_eV": 0.4, "below_conduction_band_eV": 1.02}, {"charges": "+2/-2", "above_valence_band_eV": 0.66, "below_conduction_band_eV": 0.76}], "formation_energy_with_fermi_level_at_valence_band_top_eV": {"+4": 1.67, "+3": 2.21, "+2": 2.46, "+1": 3.19, "0": 4.05, "-1": 4.5, "-2": 5.08}, "formation_energy_with_fermi_level_in_mid_gap_eV": 3.67, "growth_for_these_energies": {"favours_the_defect": "most", "chemical_potentials_from_elements_at_0_K_eV": {"C": 0.0, "Se": -0.48}, "in_equilibrium_with": ["elemental C", "elemental Sb"]}}, "bader_charges": {"method": "Bader's partition of r²SCAN+rVV10's density in our DFT code, on VASP's structures and spins, in units of e. They are usually much smaller than formal charges.", "by_the_cell's_charge": {"+4": {"guest": -0.77, "atom_that_it_replaces": -0.68, "nearest_neighbours": [{"element": "Sb", "count": 1, "mean_charge": 1.12, "in_the_perfect_crystal": 1.01}, {"element": "Se", "count": 2, "mean_charge": 0.05, "in_the_perfect_crystal": -0.67}]}, "+2": {"guest": -0.96, "atom_that_it_replaces": -0.68, "nearest_neighbours": [{"element": "Sb", "count": 1, "mean_charge": 1.11, "in_the_perfect_crystal": 1.01}, {"element": "Se", "count": 1, "mean_charge": 0.01, "in_the_perfect_crystal": -0.64}]}, "−2": {"guest": -1.46, "atom_that_it_replaces": -0.68, "nearest_neighbours": [{"element": "Sb", "count": 3, "mean_charge": 1.06, "in_the_perfect_crystal": 1.01}]}}}, "second_code": {"method": "Our DFT code repeated the stable states in r²SCAN+rVV10 as single points on VASP's structures and spins, with its own PAW files and its own energies of the elements. It then searched each for a lower electronic state, with the spin free and the atoms held. The structures, the band edges, any change in a larger supercell and any hydrogen-like estimate are taken from the first calculation, so those aren't checked.", "levels_above_valence_band": {"(+4/+2)": {"VASP_eV": 0.4, "dft_eV": 0.41, "difference_as_percent_of_the_gap": 0.7}, "(+2/−2)": {"VASP_eV": 0.66, "dft_eV": 0.66, "difference_as_percent_of_the_gap": 0.1}}, "formation_energy_from_the_elements_in_mid_gap": {"VASP_eV": 4.14, "dft_eV": 4.15, "difference_as_percent": 0.2}, "search_by_charge": {"+4": "It found no state more than 0.05 eV lower.", "+2": "It found no state more than 0.05 eV lower.", "−2": "It found no state more than 0.05 eV lower."}}, "g0w0": {"method": "Our DFT code ran G₀W₀ from r²SCAN, without spin–orbit coupling, on the host's own cell, with a k-mesh of 4×2×2, and on the defect's closed shells, with the supercell's 60 sites and one k-point. A closed shell's quasiparticle gives the level with the atoms held, and our own code corrects that for the cell's size, taking its charge as a point. VASP's energy of the relaxation that follows is added where an electron leaves, and subtracted where one arrives. A level that takes several electrons at once is the mean of its steps. These levels weren't converged in the cell's size or checked against measurements, and a d or f level can depend strongly on the functional from which G₀W₀ starts.", "host's_gap_eV": 1.41, "levels": {"(+4/+2)": {"r²SCAN+rVV10's_level_as_percent_of_HSE06's_gap": 28, "G₀W₀'s_level_above_its_valence_band_eV": 0.39, "as_percent_of_its_gap": 28, "steps": [{"from_charge": 4, "to_charge": 3, "G₀W₀'s_level_with_the_atoms_held_eV": 1.02, "r²SCAN+rVV10's_relaxation_energy_eV": 0.28, "change_in_a_larger_supercell_eV": -0.1}, {"from_charge": 2, "to_charge": 3, "G₀W₀'s_level_with_the_atoms_held_eV": 0.03, "r²SCAN+rVV10's_relaxation_energy_eV": -0.01, "change_in_a_larger_supercell_eV": 0.13}]}}}}, "HSE06": {"method": {"name": "HSE06 supercell at one k-point, with the atoms relaxed from where r²SCAN+rVV10 left them after a search in PBEsol, and corrected for its size, with r²SCAN+rVV10's changes of energy in a larger supercell of 120 atoms at four k-points", "program": "Our DFT code, after the semilocal runs in VASP 6.6.1, with our own scripts for the search, the relaxations and the size correction", "known_error": "As it's run here, against 18 measured levels of s and p elements on a site (13 in Si or Ge), this method was 0.08 eV off on average, or 9% of the gap (36% at worst), and mostly too high, where guessing mid-gap is 32% off. That passed our mark. The tests of the method as it's run here weren't blind: the calculation, and our rules for which values count, were refined after results on those cases had been seen, though nothing was fitted to them."}, "values": {"host_band_gap_eV": 1.44, "stable_charges": [4, 2, -2], "further_charges_may_be_stable": true, "transition_levels": [{"charges": "+4/+2", "above_valence_band_eV": 0.47, "below_conduction_band_eV": 0.98}, {"charges": "+2/-2", "above_valence_band_eV": 0.7, "below_conduction_band_eV": 0.74}]}}, "DD-RSH-CAM": {"method": {"name": "DD-RSH-CAM supercell at one k-point, with the atoms relaxed from where r²SCAN+rVV10 left them after a search in PBEsol, and corrected for its size, with r²SCAN+rVV10's changes of energy in a larger supercell of 120 atoms at four k-points", "program": "Our DFT code, after the semilocal runs in VASP 6.6.1, with our own scripts for the search, the relaxations and the size correction", "known_error": "As it's run here, against 16 measured levels of s and p elements on a site (13 in Si or Ge), this method was 0.10 eV off on average, or 10% of the gap (42% at worst), and mostly too high, where guessing mid-gap is 31% off. That passed our mark. It gave no value for 2 more. The tests of the method as it's run here weren't blind: the calculation, and our rules for which values count, were refined after results on those cases had been seen, though nothing was fitted to them."}, "values": {"host_band_gap_eV": 1.37, "stable_charges": [4, 2, -2], "further_charges_may_be_stable": true, "transition_levels": [{"charges": "+4/+2", "above_valence_band_eV": 0.45, "below_conduction_band_eV": 0.93}, {"charges": "+2/-2", "above_valence_band_eV": 0.68, "below_conduction_band_eV": 0.69}]}}}, "formation_energy_from_the_elements_in_mid_gap": {"about": "The guest comes from its element at 0 K, and any atom that it replaces returns to its own, so no compound limits their chemical potentials. The Fermi level is in the middle of HSE06's gap, and each method has its own lowest charge there. The elements have r²SCAN's structures and magnetic orders in each method, but for weak moments and moves worth under 0.05 eV, and any change that r²SCAN found in a larger supercell is added in each. Unless it's noted otherwise, the r²SCAN and rev-vdW-DF2 values are VASP's, shifted by our DFT code's difference from it on single points in r²SCAN. The HSE06 value comes from the same code and supercells as its levels, with no dispersion forces. The rev-vdW-DF2 value comes from single points in VASP on r²SCAN's structures and spins, at each charge within 0.5 eV of the lowest in r²SCAN. HSE06's and rev-vdW-DF2's formation energies haven't been checked against measurements.", "r²SCAN+rVV10": {"program": "VASP, shifted towards our DFT code", "charge": -2, "energy_eV": 4.15}, "HSE06": {"program": "our DFT code", "charge": -2, "energy_eV": 4.26, "by_charge_with_fermi_level_at_valence_band_top_eV": {"+4": 1.97, "+2": 2.9, "−2": 5.71}}, "rev-vdW-DF2": {"program": "VASP, shifted towards our DFT code", "charge": -2, "energy_eV": 4.12}, "agreement": {"on_the_sign": "they agree", "spread_eV": 0.14, "spread_as_percent_of_the_mean_size": 3}}, "explaining_quantities": {"about": "These are for the first supercell, and the charges that came out stable, except those whose energy is only an estimate. Each functional relaxes from the last one's structure, and stops once it's predicted to gain under 8 meV more (16 in r²SCAN, after its first step), so distances may be a few hundredths of an Å off its own minimum, or still the last one's. One k-point can split bonds that should be equal, by as much as 6% for a soft centre in a narrow gap, and so a splitting of that size doesn't show a real distortion. A guest's move off its site may be false too. Orbitals are Kohn–Sham ones at the supercell's one k-point, which misses the band edges, and count from that functional's own valence-band top with no correction for the cell's charge, so they aren't transition levels. The nearest atoms needn't all be bonded.", "host_band_edges_on_r²SCAN+rVV10's_structure_with_the_mean_potentials_aligned": {"r²SCAN+rVV10": {"valence_band_top_eV": 0.0, "conduction_band_bottom_eV": 1.09}, "HSE06": {"valence_band_top_eV": -0.2, "conduction_band_bottom_eV": 1.21}}, "host_static_permittivity_in_r²SCAN_principal_values": [12.8, 101.4, 108.6], "r²SCAN+rVV10": {"moments_and_shares": "within VASP's atomic spheres", "nearest_atoms_of_the_replaced_atom_Å": {"Sb": [2.68, 2.69, 3.23]}, "by_charge": {"+4": {"nearest_atoms_Å": {"Se": [1.83, 1.86], "Sb": [2.23]}, "guest_off_its_site_Å": 3.24, "largest_move_of_a_host_atom_Å": 1.64, "the_cell's_moment_μB": 0, "highest_filled_orbital": {"eV": 0.01, "percent_on_the_guest": 0}, "lowest_empty_orbital": {"eV": 0.68, "percent_on_the_guest": 29}}, "+2": {"nearest_atoms_Å": {"Se": [1.82], "Sb": [2.21, 2.23]}, "guest_off_its_site_Å": 0.45, "largest_move_of_a_host_atom_Å": 2.18, "the_cell's_moment_μB": 0, "highest_filled_orbital": {"eV": 0.04, "percent_on_the_guest": 6}, "lowest_empty_orbital": {"eV": 0.8, "percent_on_the_guest": 21}}, "-2": {"nearest_atoms_Å": {"Sb": [2.11, 2.12, 2.12]}, "guest_off_its_site_Å": 0.71, "largest_move_of_a_host_atom_Å": 0.94, "the_cell's_moment_μB": 0, "highest_filled_orbital": {"eV": 0.11, "percent_on_the_guest": 19}, "lowest_empty_orbital": {"eV": 1.35, "percent_on_the_guest": 0}}}}, "HSE06": {"moments_and_shares": "Hirshfeld's and Voronoi's, in our DFT code", "nearest_atoms_of_the_replaced_atom_Å": {"Sb": [2.66, 2.67, 3.27]}, "by_charge": {"+4": {"nearest_atoms_Å": {"Se": [1.82, 1.85], "Sb": [2.21]}, "guest_off_its_site_Å": 3.22, "largest_move_of_a_host_atom_Å": 1.65, "the_cell's_moment_μB": 0, "highest_filled_orbital": {"eV": 0.02, "percent_on_the_guest": 0}, "lowest_empty_orbital": {"eV": 1.08, "percent_on_the_guest": 29}}, "+2": {"nearest_atoms_Å": {"Se": [1.8], "Sb": [2.21, 2.22]}, "guest_off_its_site_Å": 0.48, "largest_move_of_a_host_atom_Å": 2.24, "the_cell's_moment_μB": 0, "highest_filled_orbital": {"eV": 0.07, "percent_on_the_guest": 7}, "lowest_empty_orbital": {"eV": 1.26, "percent_on_the_guest": 23}}, "-2": {"nearest_atoms_Å": {"Sb": [2.09, 2.11, 2.11]}, "guest_off_its_site_Å": 0.69, "largest_move_of_a_host_atom_Å": 1.01, "the_cell's_moment_μB": 0, "highest_filled_orbital": {"eV": 0.12, "percent_on_the_guest": 23}, "lowest_empty_orbital": {"eV": 1.8, "percent_on_the_guest": 1}}}}, "DD-RSH-CAM": {"moments_and_shares": "Hirshfeld's and Voronoi's, in our DFT code", "nearest_atoms_of_the_replaced_atom_Å": {"Sb": [2.67, 2.67, 3.26]}, "by_charge": {"+4": {"nearest_atoms_Å": {"Se": [1.82, 1.85], "Sb": [2.21]}, "guest_off_its_site_Å": 3.22, "largest_move_of_a_host_atom_Å": 1.65, "the_cell's_moment_μB": 0, "highest_filled_orbital": {"eV": 0.01, "percent_on_the_guest": 0}, "lowest_empty_orbital": {"eV": 1.05, "percent_on_the_guest": 28}}, "+2": {"nearest_atoms_Å": {"Se": [1.8], "Sb": [2.21, 2.22]}, "guest_off_its_site_Å": 0.48, "largest_move_of_a_host_atom_Å": 2.23, "the_cell's_moment_μB": 0, "highest_filled_orbital": {"eV": 0.06, "percent_on_the_guest": 7}, "lowest_empty_orbital": {"eV": 1.2, "percent_on_the_guest": 23}}, "-2": {"nearest_atoms_Å": {"Sb": [2.1, 2.11, 2.12]}, "guest_off_its_site_Å": 0.69, "largest_move_of_a_host_atom_Å": 0.99, "the_cell's_moment_μB": 0, "highest_filled_orbital": {"eV": 0.12, "percent_on_the_guest": 23}, "lowest_empty_orbital": {"eV": 1.71, "percent_on_the_guest": 0}}}}}, "structure": {"host": {"relaxed_in": "r²SCAN+rVV10", "relaxed_by": "our DFT code", "cell": {"a": 12.011, "b": 3.989, "c": 11.609}, "sites": [["Sb", "4c", 0.0304, 0.25, 0.171], ["Sb", "4c", 0.3552, 0.25, 0.9615], ["Se", "4c", 0.0531, 0.25, 0.6286], ["Se", "4c", 0.2104, 0.25, 0.3061], ["Se", "4c", 0.3721, 0.25, 0.5542]], "starting_structure": "a measured one from the Crystallography Open Database"}, "defect_in_r²SCAN+rVV10": {"supercell_vectors_Å": [[0.0, 0.0, -11.609], [0.0, -11.966, 0.0], [-12.011, 0.0, 0.0]], "the_16_nearest_atoms_from_the_guest_by_charge_Å": {"+4": [["Se", -1.78, -0.32, 0.26], ["Se", 0.85, 1.3, 1.01], ["Sb", 1.21, -1.36, -1.28], ["Se", 1.11, -2.62, 1.34], ["Sb", -1.54, 1.49, 2.42], ["Se", -1.07, -2.45, -2.37], ["Sb", 0.02, 3.66, -0.92], ["Sb", -1.33, -2.71, 2.36], ["Sb", 2.13, -0.57, 3.23], ["Se", 3.86, -0.09, -0.87], ["Se", -2.27, 3.42, 0.38], ["Se", 1.75, -0.37, -3.8], ["Se", -0.33, -0.49, 4.17], ["Sb", 0.02, -4.53, -1.13], ["Se", -2.18, -4.49, 0.43], ["Se", -4.05, -0.19, 3.25]], "+2": [["Se", -0.7, 0.07, -1.68], ["Sb", 0.85, -1.84, 0.88], ["Sb", 0.84, 1.84, 0.93], ["Se", -1.3, -1.92, 2.56], ["Se", -1.32, 1.98, 2.56], ["Sb", 1.78, 0.07, -3.14], ["Se", 2.72, -1.89, -1.55], ["Se", 2.73, 2.01, -1.57], ["Se", 1.9, 0.05, 3.32], ["Sb", -3.09, -2.16, -1.22], ["Se", -0.33, 3.93, -0.38], ["Se", -0.35, -3.94, -0.35], ["Sb", -3.1, 2.26, -1.19], ["Se", -4.16, 0.06, 0.64], ["Sb", -0.49, 0.01, 4.35], ["Sb", 1.61, -3.92, -2.97]], "-2": [["Sb", 0.8, 0.03, -1.95], ["Sb", 0.45, -1.78, 1.05], ["Sb", 0.44, 1.79, 1.06], ["Se", 2.47, -2.04, -1.44], ["Se", 2.41, 2.13, -1.42], ["Se", -1.73, 1.91, 2.68], ["Se", -1.72, -1.91, 2.68], ["Se", 1.49, 0.0, 3.51], ["Se", -0.73, -3.95, -0.29], ["Se", -0.75, 3.95, -0.28], ["Se", -2.63, 0.0, -3.06], ["Sb", -3.36, -2.03, -1.25], ["Sb", -3.37, 2.0, -1.25], ["Se", -4.48, 0.01, 0.71], ["Sb", -0.89, -0.01, 4.54], ["Sb", 1.27, -3.95, -2.82]]}}}, "notes": {"on all the methods": ["Charges from +4 to −2 were calculated, in a supercell of 60 atoms whose images lie 11.6 Å apart. There, at one mean-value k-point, away from Γ, VASP relaxed 181 defect structures with PBEsol, and then, with r²SCAN+rVV10, the best at each charge that the defect held. A relaxation stops, often at its first step in the second functional, once it is predicted to gain under 4 meV more in the first or 8 meV in the second (16 after its first step), and that gain is counted. One that runs out of steps may have up to 50 meV left. The size correction (after Kumagai and Oba) uses a static permittivity of 13 to 109 by axis. Of the structures in PBEsol, 76 began from random distortions on the reported site, at charges of +4, +3, +2, +1, 0, −1 and −2, and 17 of these came to no usable end. Where PBEsol left other forms near the best there, the lowest few were relaxed in r²SCAN+rVV10 too. Last, twelve in PBEsol began from the best structure of a nearby charge. That stage found no clearly lower state that is counted. Since the first supercell's size can decide between close structures, two more of them, at charges of +4 and +3, were relaxed in r²SCAN+rVV10 in a larger one too. No clearly lower state came of that. Each of three sites of Se had its own search through the charges. The numbers here are for the site Se3, on which the defect costs least in r²SCAN+rVV10, to within 0.05 eV, at a charge of +2.", "At a charge of +4 and +2 at least one starting structure didn't settle, or moved atoms too far out for this cell, and is left out.", "The levels on the other sites are only for information, and are from r²SCAN+rVV10's energies in the first supercell, counted from HSE06's valence-band top. On Se1 it costs 0.06 eV less in mid-gap, and has (0/−2) at 0.63 eV. On Se2 it costs 0.03 eV more in mid-gap, and has (+2/0) at 0.57 eV; (0/−1) at 0.61 eV; (−1/−2) at 0.68 eV.", "No charge more positive than +4 was calculated, though it may reach one, so a level may be missing, and the formation energy too high.", "At a charge of +4 it has moved so far that it is really an interstitial beside a vacancy.", "Only the nearest neighbours are listed, so longer bonds may be left out.", "An element's sites are numbered in the order in which the structure lists them.", "Every value leaves out spin–orbit coupling, which in r²SCAN+rVV10 narrows the host's gap by 0.09 eV (8%).", "The host was relaxed with its symmetry kept. On a coarser k-mesh that both codes took, VASP's gap with the supercell's PAW files differs from our DFT code's in HSE06 by −0.030 eV (−2.1%), and in DD-RSH-CAM by −0.054 eV (−4.0%). The conduction-band bottom is set by our DFT code's gap, so depths below it from VASP's cells would change by as much against VASP's own.", "DD-RSH-CAM's share of exact exchange comes from the electronic permittivity in r²SCAN, and wasn't made self-consistent. Fitted to the screening in the random-phase approximation on r²SCAN's bands, its inverse range is 1.19 Å⁻¹.", "The search can still miss a lower structure. In 91 settled defects of a random sample, twelve further random starting structures at each charge that they held lowered the least energy at some Fermi level by over 0.1 eV in 11, in r²SCAN's first supercell. The median of those falls was 0.4 eV (17% of the gap), and the largest 1.9 eV. Counting unstable charges too, 27 of 424 states fell by over 0.1 eV. This record's values include no such further random structures.", "To scale any error here, 0.1 eV is 7.1% of this crystal's gap in HSE06. The tests and other runs of ours that the methods' notes cite mostly used earlier builds of the programs."], "on r²SCAN+rVV10": ["Aligned by the mean electrostatic potential, HSE06's valence-band top lies 0.21 eV below r²SCAN+rVV10's, and its conduction-band bottom 0.12 eV above r²SCAN+rVV10's, whose gap is 1.09 eV with the supercell's settings. Unless it is said below, a deep level stays put while those edges move, so its depth changes by that edge's shift.", "With r²SCAN+rVV10, VASP also relaxed the states that are stable or nearly so in a larger supercell, of 120 atoms whose images lie 16.7 Å apart, and corrected them likewise. That changed their energies by +0.04 eV at +4, −0.06 eV at +3, +0.06 eV at +2, −0.05 eV at +1, +0.03 eV at 0, −0.11 eV at −1 and −0.02 eV at −2. In that cell they and the perfect crystal were last relaxed with four k-points in place of one, which by itself changed their energies by up to 0.02 eV. The results include those changes, while the structures and the relaxation that follows a capture are the first cell's. Any other charge takes the change of the nearest one that was repeated. Counting from the valence-band top, the first cell alone gave (+4/+2) at 0.38 eV; (+2/−2) at 0.68 eV.", "The level (+4/+2) takes more than one electron at once (negative U), and there the charge +3 lies 0.14 eV higher. The level (+2/−2) takes more than one electron at once (negative U), and there the charge +1 lies 0.07 eV higher, 0 lies 0.28 eV higher and −1 lies 0.07 eV higher.", "At a charge of −2, it has 3 Sb at 2.12 Å, where Se had 3 Sb at 2.68 to 3.23 Å, and lies 0.7 Å off the site, and one Sb atom has moved 0.9 Å towards the defect's site. At a charge of +2, it has 1 Se at 1.82 Å and 2 Sb at 2.22 Å, where Se had 3 Sb at 2.68 to 3.23 Å (of which 1 Sb is now 3.61 Å away), and lies 0.5 Å off the site, and one Se atom has moved 2.2 Å towards the defect's site. At a charge of +4, it has 2 Se at 1.83 to 1.86 Å and 1 Sb at 2.23 Å, where Se had 3 Sb at 2.68 to 3.23 Å (of which 2 Sb are now 3.77 to 5.60 Å away), and lies 3.2 Å off the site, and one Sb atom has moved 1.6 Å away from the defect's site.", "At a charge of 0 it or the atoms near it can rearrange, but the best such structure that was found misses being stable by 0.28 eV where it comes nearest: it has 1 Se at 2.02 Å and 3 Sb at 2.27 to 2.34 Å, where Se had 3 Sb at 2.68 to 3.23 Å, and lies 0.5 Å off the site, and one Se atom has moved 1.5 Å towards the defect's site.", "At a charge of +1 the defect can capture a hole from the valence-band top, which frees 0.72 eV. The atoms then move, by 3.4 amu^½ Å in mass-weighted distance, and give 0.30 eV to phonons, so the emission peaks at 0.42 eV. Of that relaxation, 0.11 eV is the correction for the cell's size, mostly for the ions' polarisation beyond it. The motion and its forces are only those within the cell. By the forces that set off that motion, the phonons' mean energy is 48 meV. That makes the band 0.28 eV wide at half its height in the cold, and 0.33 eV at 300 K. The two states' parabolas cross 0.15 eV up, which is the classical barrier to capture without light. Any error in HSE06's gap passes into these energies. This capture is at the level (+2/+1), 0.72 eV above the valence-band top and 0.69 eV below the conduction-band bottom. That isn't among the levels above, since the state at a charge of +1 misses being stable by 0.07 eV where it comes nearest. In that state, with one unpaired electron and 50% of the atoms' spin on one C, it has 1 Se at 1.89 Å and 2 Sb at 2.18 Å, where Se had 3 Sb at 2.68 to 3.23 Å (of which 1 Sb is now 3.60 Å away), and lies 0.4 Å off the site, and one Se atom has moved 2.0 Å towards the defect's site. Stiff modes rule the phonons' mean energy, and far softer ones the atoms' motion, so that Huang–Rhys factor can't be trusted. In our tests of an earlier version of this method in GaN, emission peaks were 0.15 to 0.9 eV too low, or 4 to 26% of its gap.", "The chemical potentials rest on energies at 0 K in r²SCAN+rVV10, by our DFT code, of the elements, the host and any competing phases, each relaxed within its symmetry and searched for lower magnetic states in small cells. Those phases were picked from lists of known and predicted crystals by earlier calculations and learned potentials' estimates, so one may have been missed. Unmeasured cells that seem to be only the host with a little of the guest weren't counted."], "on HSE06": ["Our DFT code then relaxed the perfect cell and seven of the defect's structures in HSE06, on the same lattice but without dispersion forces. The perfect cell's atoms moved by up to 0.04 Å, which gained 0.14 eV, and the defect's structures were given the same moves beforehand. The valence-band top and the gap of 1.44 eV are HSE06's by our DFT code for the crystal's own cell, whose atoms were relaxed likewise, but on a k-mesh and with its symmetry kept. That widened the gap by 0.03 eV.", "At each structure's end our DFT code searched for a lower electronic state, with the net spin free. The atoms were held in that search, so it can miss a state that is lower only once they have moved. For the states that count it found none more than 0.03 eV lower.", "With r²SCAN+rVV10, VASP also relaxed the states that are stable or nearly so in a larger supercell, of 120 atoms whose images lie 16.7 Å apart, and corrected them likewise. That changed their energies by +0.04 eV at +4, −0.06 eV at +3, +0.06 eV at +2, −0.05 eV at +1, +0.03 eV at 0, −0.11 eV at −1 and −0.02 eV at −2. In that cell they and the perfect crystal were last relaxed with four k-points in place of one, which by itself changed their energies by up to 0.02 eV. HSE06 wasn't run in that cell, and its energies at those charges are given the same changes. Any other charge takes the change of the nearest one that was repeated.", "As the Fermi level rises through the gap, the defect's charge goes from +4 to +2, then −2. (+4/+2) lies 0.47 eV above the valence-band top and 0.98 eV below the conduction-band bottom. It takes more than one electron at once, but there the charge +3 lies 0.06 eV higher, so near that a negative U isn't shown. (+2/−2) lies 0.70 eV above the valence-band top and 0.74 eV below the conduction-band bottom. It takes more than one electron at once (negative U), and there the charge +1 lies 0.09 eV higher, 0 lies 0.25 eV higher and −1 lies 0.13 eV higher.", "Counting from the valence-band top, the study from r²SCAN+rVV10's energies, in HSE06's gap of 1.41 eV on r²SCAN's structure, has (+4/+2) at 0.40 eV; (+2/−2) at 0.65 eV.", "At a charge of −2, it has 3 Sb at 2.10 Å, where Se had 2 Sb at 2.66 Å, and lies 0.7 Å off the site, and one Sb atom has moved 1.0 Å towards the defect's site. At a charge of +2, it has 1 Se at 1.80 Å and 2 Sb at 2.21 Å, where Se had 2 Sb at 2.66 Å, and lies 0.5 Å off the site, and one Se atom has moved 2.2 Å towards the defect's site. At a charge of +4, it has 2 Se at 1.82 to 1.85 Å and 1 Sb at 2.21 Å, where Se had 2 Sb at 2.66 Å (of which 1 Sb is now 3.81 Å away), and lies 3.2 Å off the site, and one Sb atom has moved 1.7 Å away from the defect's site.", "At a charge of 0 it can rearrange, but the best such structure that was found misses being stable by 0.25 eV where it comes nearest: it has 1 Se at 2.00 Å and 3 Sb at 2.26 to 2.33 Å, where Se had 2 Sb at 2.66 Å, and lies 0.5 Å off the site, and one Se atom has moved 1.5 Å towards the defect's site.", "The defect's own relaxation in HSE06 gained 0.05 eV at +4, 0.04 eV at +3, 0.04 eV at +2, 0.05 eV at +1, 0.05 eV at 0, 0.03 eV at −1 and 0.04 eV at −2.", "The following capture's numbers are only for information, and aren't settled, since one of its two states isn't counted as stable. At a charge of +1 the defect can capture a hole from the valence-band top, which frees 0.79 eV. The atoms then move, by 4.2 amu^½ Å in mass-weighted distance, and give 0.34 eV to phonons, so the emission peaks at 0.45 eV. Of that relaxation, 0.12 eV is the correction for the cell's size, mostly for the ions' polarisation beyond it. The motion and its forces are only those within the cell. By the forces that set off that motion, the phonons' mean energy is 46 meV, and so the Huang–Rhys factor is 7.3. That makes the band 0.29 eV wide at half its height in the cold, and 0.35 eV at 300 K. The two states' parabolas cross 0.15 eV up, which is the classical barrier to capture without light. Any error in HSE06's gap passes into these energies. This capture is at the level (+2/+1), 0.79 eV above the valence-band top and 0.65 eV below the conduction-band bottom. That isn't among the levels above, since the state at a charge of +1 misses being stable by 0.09 eV where it comes nearest. In that state, with one unpaired electron and 45% of the atoms' spin on one C, it has 1 Se at 1.87 Å and 2 Sb at 2.18 Å, where Se had 2 Sb at 2.66 Å, and lies 0.4 Å off the site, and one Se atom has moved 2.0 Å towards the defect's site."], "on DD-RSH-CAM": ["Our DFT code then relaxed the perfect cell and seven of the defect's structures in DD-RSH-CAM, on the same lattice but without dispersion forces. The perfect cell's atoms moved by up to 0.03 Å, which gained 0.07 eV, and the defect's structures were given the same moves beforehand. The valence-band top and the gap of 1.37 eV are DD-RSH-CAM's by our DFT code for the crystal's own cell, whose atoms were relaxed likewise, but on a k-mesh and with its symmetry kept. That widened the gap by 0.02 eV. DD-RSH-CAM's share of exact exchange falls from 100% at short range to 7% at long range, which is the inverse of the crystal's electronic permittivity, and is half way between at 0.4 Å.", "At each structure's end our DFT code searched for a lower electronic state, with the net spin free. The atoms were held in that search, so it can miss a state that is lower only once they have moved. For the states that count it found none more than 0.03 eV lower.", "With r²SCAN+rVV10, VASP also relaxed the states that are stable or nearly so in a larger supercell, of 120 atoms whose images lie 16.7 Å apart, and corrected them likewise. That changed their energies by +0.04 eV at +4, −0.06 eV at +3, +0.06 eV at +2, −0.05 eV at +1, +0.03 eV at 0, −0.11 eV at −1 and −0.02 eV at −2. In that cell they and the perfect crystal were last relaxed with four k-points in place of one, which by itself changed their energies by up to 0.02 eV. DD-RSH-CAM wasn't run in that cell, and its energies at those charges are given the same changes. Any other charge takes the change of the nearest one that was repeated.", "As the Fermi level rises through the gap, the defect's charge goes from +4 to +2, then −2. (+4/+2) lies 0.45 eV above the valence-band top and 0.93 eV below the conduction-band bottom. It takes more than one electron at once, but there the charge +3 lies 0.07 eV higher, so near that a negative U isn't shown. (+2/−2) lies 0.68 eV above the valence-band top and 0.69 eV below the conduction-band bottom. It takes more than one electron at once (negative U), and there the charge +1 lies 0.05 eV higher, 0 lies 0.24 eV higher and −1 lies 0.11 eV higher.", "Counting from the valence-band top, the study from r²SCAN+rVV10's energies, in HSE06's gap of 1.4 eV, has (+4/+2) at 0.40 eV; (+2/−2) at 0.65 eV. That puts (+4/+2) 1.02 eV and (+2/−2) 0.76 eV below HSE06's conduction-band bottom.", "At a charge of −2, it has 3 Sb at 2.11 Å, where Se had 2 Sb at 2.67 Å, and lies 0.7 Å off the site, and one Sb atom has moved 1.0 Å towards the defect's site. At a charge of +2, it has 1 Se at 1.80 Å and 2 Sb at 2.21 Å, where Se had 2 Sb at 2.67 Å, and lies 0.5 Å off the site, and one Se atom has moved 2.2 Å towards the defect's site. At a charge of +4, it has 2 Se at 1.82 to 1.85 Å and 1 Sb at 2.21 Å, where Se had 2 Sb at 2.67 Å (of which 1 Sb is now 3.80 Å away), and lies 3.2 Å off the site, and one Sb atom has moved 1.7 Å away from the defect's site.", "At a charge of 0 it can rearrange, but the best such structure that was found misses being stable by 0.24 eV where it comes nearest: it has 1 Se at 2.00 Å and 3 Sb at 2.26 to 2.33 Å, where Se had 2 Sb at 2.67 Å, and lies 0.5 Å off the site, and one Se atom has moved 1.5 Å towards the defect's site.", "The defect's own relaxation in DD-RSH-CAM gained 0.03 eV at +4, 0.03 eV at +3, 0.02 eV at +2, 0.03 eV at +1, 0.03 eV at 0, 0.01 eV at −1 and 0.02 eV at −2.", "The following capture's numbers are only for information, and aren't settled, since one of its two states isn't counted as stable. At a charge of +1 the defect can capture a hole from the valence-band top, which frees 0.73 eV. The atoms then move, by 4.0 amu^½ Å in mass-weighted distance, and give 0.31 eV to phonons, so the emission peaks at 0.43 eV. Of that relaxation, 0.11 eV is the correction for the cell's size, mostly for the ions' polarisation beyond it. The motion and its forces are only those within the cell. By the forces that set off that motion, the phonons' mean energy is 46 meV, and so the Huang–Rhys factor is 6.7. That makes the band 0.28 eV wide at half its height in the cold, and 0.33 eV at 300 K. The two states' parabolas cross 0.15 eV up, which is the classical barrier to capture without light. Any error in DD-RSH-CAM's gap passes into these energies. This capture is at the level (+2/+1), 0.73 eV above the valence-band top and 0.64 eV below the conduction-band bottom. That isn't among the levels above, since the state at a charge of +1 misses being stable by 0.05 eV where it comes nearest. In that state, with one unpaired electron and 46% of the atoms' spin on one C, it has 1 Se at 1.87 Å and 2 Sb at 2.19 Å, where Se had 2 Sb at 2.67 Å, and lies 0.4 Å off the site, and one Se atom has moved 2.0 Å towards the defect's site."]}, "run_times": ["HSE06 single point, with a search for lower states, in our DFT code, 2 runs (60 atoms): 288 to 369 s each on 8 vCPUs (AMD EPYC, Intel Xeon).", "HSE06 relaxation, with a search for lower states, in our DFT code, 8 runs (60 atoms): 550 to 2,382 s each on 8 vCPUs (AMD EPYC, Intel Xeon).", "HSE06 band edges of the host in our DFT code, 2 runs (20 atoms): 50 to 68 s each on 16 vCPUs (Intel Xeon).", "HSE06 relaxation of the host's own cell in our DFT code (20 atoms): 90 s on 8 vCPUs (AMD EPYC).", "DD-RSH-CAM single point, with a search for lower states, in our DFT code, 2 runs (60 atoms): 343 to 619 s each on 8 vCPUs (Intel Xeon).", "DD-RSH-CAM relaxation, with a search for lower states, in our DFT code, 8 runs (60 atoms): 449 to 1,383 s each on 8 vCPUs (AMD EPYC, Intel Xeon).", "DD-RSH-CAM band edges of the host in our DFT code, 2 runs (20 atoms): 86 to 98 s each on 16 vCPUs (AMD EPYC, Intel Xeon).", "DD-RSH-CAM relaxation of the host's own cell in our DFT code (20 atoms): 147 s on 8 vCPUs (AMD EPYC).", "HSE06 single point of a reference in our DFT code, 2 runs (3 to 4 atoms): 16 to 19 s each on 8 vCPUs (AMD EPYC).", "r²SCAN+rVV10 single point, with a search for lower states, in our DFT code, 4 runs (60 atoms): 101 to 226 s each on 8 vCPUs (AMD EPYC, Intel Xeon).", "r²SCAN+rVV10 single point of a reference in our DFT code, 2 runs (3 to 4 atoms): 3 to 10 s each on 8 vCPUs (AMD EPYC, Intel Xeon).", "G₀W₀ of the host in our DFT code (20 atoms): 87 s on 16 vCPUs (Intel Xeon).", "G₀W₀ of a doped supercell in our DFT code, 2 runs (60 atoms): 82 to 204 s each on 16 vCPUs (AMD EPYC, Intel Xeon)."]}